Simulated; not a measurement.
{"formula": "Rb2Mg3CdF12", "space_group": "R-3m", "property": "magnetic ground state among collinear orders", "method": {"name": "r²SCAN", "program": "dft", "known_error": "On insulators without a U in our tests, it told rightly whether a magnet has a net moment or is an antiferromagnet in 124 of 135, missed measured ordered moments by 0.4 μB on average, and gave an order to 9 of 22 that really have none. Its competing phases and elements may have used any of our builds. Put on one zero, their energies agreed within 0.13 meV per atom in nine of ten, but about one magnetic run in fifty ended in another state."}, "notes": ["The moments are spins alone, and a site's is that within a sphere whose radius is about 0.4 of its atom's shortest bond.", "A label such as F1 counts that element's sites, in the structure's order."], "caution": "Some of these results are doubtful; see the notes after them.", "values": {"magnetic_order": "ferromagnetic", "kind_of_order_is_decided_in_this_method": true, "net_moment_μB_per_formula_unit": 2.0, "magnetisation_T": 0.083, "site_moments_μB": {"Cd": 0.31, "F1": 0.08, "F2": 0.21}, "list_of_orders": [{"order": "parallel spins", "energy_meV_per_magnetic_atom": 0}, {"order": "spins opposed in none of the Cd–Cd pairs at 7.27 Å and half at 7.42 Å", "energy_meV_per_magnetic_atom": 4.8}, {"order": "spins opposed in none of the Cd–Cd pairs at 7.27 Å and all at 7.42 Å", "energy_meV_per_magnetic_atom": 8.8}, {"order": "spins opposed in 2/3 of the Cd–Cd pairs at 7.27 Å and 2/3 at 7.42 Å", "energy_meV_per_magnetic_atom": 16.2}]}, "structure": {"cell": {"a": 7.266, "c": 18.372}, "sites": [["Rb", "6c", 0, 0, 0.3944], ["Mg", "9d", 0.5, 0, 0.5], ["Cd", "3a", 0, 0, 0], ["F", "18h", 0.1302, 0.8698, 0.1842], ["F", "18h", 0.1424, 0.8576, 0.942]], "relaxed_in": "r²SCAN", "starting_structure": "a calculated one from the Alexandria database"}, "ground_state": {"method": "r²SCAN", "program": "dft", "energy_above_hull_meV_per_atom": 80}, "notes_on_the_results": {"notes": ["By their coarse meshes of k-points, the list's energies can be several meV off.", "This is the lowest state found from six collinear starts. The list's distances and energies, per Cd, are from rougher runs with fewer k-points, on the structure relaxed from parallel spins. With the full k-points, and relaxed only where that promised a gain, the best other state of short period (spins opposed in none of the pairs at 7.27 Å and all at 7.42 Å) lies 9.6 meV per Cd higher. An order that turns over less often, as with two layers up and two down, or unevenly, as with one spin in four, lies closer to parallel spins, at +4.8 meV per Cd with the full k-points, but isn't counted as the best other state. The list leaves out further states, from +17.5 up.", "In r²SCAN, a gap as narrow as this crystal's is often half the real one, or less."]}}